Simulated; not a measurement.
{"formula": "Rb2Ho2HfS6", "space_group": "C2/m", "property": "band gap", "method": {"name": "HSE06, without phonons or spin–orbit coupling", "program": "our DFT code", "known_error": "In our tests on six semiconductors with 4f electrons in the core, HSE06's gap was narrower than the measured one, mostly an edge of absorption, by 0.35 eV on average and by up to 0.6."}, "notes": ["Real 4f levels can lie within the gap, and absorb light below it.", "Coordinates of k are in the reciprocal axes of the conventional cell.", "The remaining notes are on the crystal's structure and ground state.", "Ho is calculated as trivalent, with its 4f electrons held in the core, so their moment and levels are left out. Its PAW file is pslibrary's, regenerated with an added f projector that was set by agreement with VASP."], "values": {"band_gap_eV": 2.94, "gap_type": "indirect", "valence_top_at": "Γ", "conduction_bottom_at": "zone-boundary point k = (0, 1, 0)", "least_direct_gap_eV": 3.31, "least_direct_gap_at": "zone-boundary point k = (0, 1, 0)"}, "structure": {"cell": {"a": 6.733, "b": 11.593, "c": 8.088, "beta": 106.61}, "sites": [["Rb", "4g", 0, 0.1707, 0], ["Ho", "4h", 0, 0.3334, 0.5], ["Hf", "2c", 0, 0, 0.5], ["S", "4i", 0.2514, 0, 0.3138], ["S", "8j", 0.223, 0.158, 0.6872]], "relaxed_in": "r²SCAN+rVV10", "starting_structure": "a calculated one from the Alexandria database"}, "ground_state": {"method": "r²SCAN+rVV10", "program": "our DFT code", "energy_above_hull_meV_per_atom": 0, "band_gap_eV": 2.36, "magnetic_order_without_4f_moments": "none"}, "run_times": {"this_property": ["Our DFT code, HSE06 single point with band energies (11 atoms, 36 k-points, bands at 4 k-points): 2.6 min on 16 vCPUs (Intel Xeon)."]}}